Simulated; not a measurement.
{"formula": "Mg2MoO4", "space_group": "P4_122", "property": "band gap and magnetic moments under pressure", "method": {"name": "r²SCAN+U (U = 2.7 eV on Mo), from cells of slightly less and more volume with the shape and atoms relaxed, at 0 K", "program": "dft", "known_error": "In our tests of r²SCAN on nine mostly stiff crystals without moments, the gap's dE/d ln V was on average 1.0 eV from the measured one and its dE/dP 7 meV per GPa, though a soft crystal's error per GPa can be many times that, and those tests say nothing of a magnet's slopes."}, "notes": ["The remaining notes are on the crystal's structure and ground state.", "The gap in r²SCAN+U may be too narrow, but a U on Mo or W can also open a gap in a crystal that is really a metal.", "r²SCAN+U can choose the wrong magnetic order, or give one to a crystal that really has none."], "caution": "The crystal's structure or ground state is in some doubt; see the notes after the results.", "structure": {"cell": {"a": 6.028, "c": 8.674}, "sites": [["Mg", "4a", 0, 0.2456, 0], ["Mg", "4c", 0.2453, 0.2453, 0.375], ["Mo", "4b", 0.5, 0.2466, 0], ["O", "8d", 0.0225, 0.2581, 0.7582], ["O", "8d", 0.2546, 0.4842, 0.9939]], "relaxed_in": "r²SCAN+U (U = 2.7 eV on Mo)", "starting_structure": "a calculated one from the Alexandria database"}, "values": {"gap_slope_with_pressure_meV_per_GPa": -7.6, "gap_slope_with_log_volume_eV": 1.15, "least_direct_gap_slope_with_log_volume_eV": 1.14, "log_moment_slope_with_log_volume": 0.31, "hydrostatic_bulk_modulus_GPa": 151}, "ground_state": {"method": "r²SCAN+U", "program": "dft", "energy_above_hull_meV_per_atom": 30, "band_gap_eV": 1.75, "magnetic_order": "antiferromagnetic"}, "notes_on_the_results": {"notes": ["With 2% less and more volume (steps of 0.02 in ln V), and the shape and atoms relaxed, in the same magnetic order, the pressure changes by +3.14 and −2.90 GPa, which is a bulk modulus of 151 GPa. Each 1% of volume changes a by 0.32% and c by 0.37%.", "The r²SCAN+U gap changes by −24 meV when squeezed and by +22 meV when stretched, so dE/d ln V is 1.15 eV and dE/dP is −7.6 meV per GPa.", "The least direct gap changes by −24 meV when squeezed and by +22 meV when stretched, so its dE/d ln V is 1.14 eV and its dE/dP is −7.5 meV per GPa.", "The integral of the spin density's size, which is 0.29 μB per atom, changes by −0.66% when squeezed and by +0.59% when stretched, so d ln m/d ln V is 0.31.", "The remaining notes are on the crystal's structure and ground state.", "A U works against bonds between atoms of Mo or W, and favours moments in their place: in our tests with r²SCAN, it removed the pairs of MoO₂'s measured structure, and took the real La₂Mo₂O₇ from 9 to 67 meV per atom above the hull. Here such atoms have moments and lie near enough to bond, so those moments, the structure and any gap may be false, and the crystal may seem more stable than it is."]}, "run_times": {"this_property": ["r²SCAN+U relaxation in a fixed cell, 5 runs (56 atoms, 54 k-points, spin-polarised): from 62 s (2 steps) to 2.0 min (6 steps) on 16 vCPUs (AMD EPYC), summing to 7.8 min.", "r²SCAN+U single point with band energies, 3 runs (56 atoms, 54 k-points, bands at 27 k-points, spin-polarised): 73 to 87 s each on 16 vCPUs (AMD EPYC), summing to 3.9 min.", "Together these used 3.1 vCPU-hours."]}}